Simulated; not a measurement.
{"formula": "PdPtCuZn", "space_group": "F-43m", "property": "orbital make-up of the electronic states", "method": {"name": "r²SCAN, with Löwdin's projections of the states", "program": "our DFT code", "known_error": "In our tests on 61 crystals, our DFT code and VASP agreed within 0.05 eV on a centre and 1 point on a share nine times in ten, but another choice of orbitals often changes a share by 10 to 60% of itself, and typically moves a centre by 0.1 eV, or by 0.3 for an early metal's d and 0.7 for a metal's p."}, "notes": ["Our DFT code projects the states on free atoms' orbitals, made orthogonal by Löwdin's method, and our own script averages over energy, so counts and shares are approximate.", "A shell's centre is the mean energy of the middle 80% of its filled states, over all its element's atoms, and its marks are the means around their 10% and 90% points. Its count includes its share of the bonds, so a formally empty shell has one too.", "In our tests against measurement (in arXiv:1505.05245 and arXiv:2007.11150), r²SCAN put the d states of Zn and Cd 1.6 to 3.2 eV too high.", "Energies are from the Fermi level, and states are counted down to −12 eV, or −17 for Zn 3d. A shell may have gaps between its marks, so its centre is a mean and needn't be a level. Weight in a distant band can pull a mark far out, and the centre too.", "Densities of states are of both spins, and are converged to about 5%, except beside narrow peaks and in dips. Those at the Fermi level are averaged over about 0.1 eV, so beside a steep edge they take in its tail.", "These states are calculated without spin–orbit coupling, which would split Pt 5d."], "caution": "Some of these results are doubtful; see the notes after them.", "values": {"filled_shells": {"Pd 4d": {"electrons_per_atom": 9.5, "centre_eV": -3.03, "lower_mark_eV": -5.3, "upper_mark_eV": -1.2}, "Pt 5d": {"electrons_per_atom": 9.3, "centre_eV": -3.16, "lower_mark_eV": -5.5, "upper_mark_eV": -1.1}, "Cu 3d": {"electrons_per_atom": 9.8, "centre_eV": -2.37, "lower_mark_eV": -4.1, "upper_mark_eV": -1.1}, "Zn 3d": {"electrons_per_atom": 10.0, "centre_eV": -7.23, "lower_mark_eV": -7.4, "upper_mark_eV": -6.1}}, "states_at_the_fermi_level_per_eV_per_atom": 0.17, "mean_states_per_eV_per_atom_in_ranges_from_the_fermi_level": {"−1.5 to 0 eV": 0.89, "−0.3 to 0 eV": 0.18, "0 to 0.3 eV": 0.19, "0 to 1.5 eV": 0.28}, "shares_at_the_fermi_level_percent": {"Cu 3d": 17, "Pt 5d": 16, "Pd 4d": 15, "Zn 3d": 1, "the rest": 51}, "states_at_the_fermi_level_per_eV_per_atom_of_its_element": {"Pd 4d": 0.096, "Pt 5d": 0.11, "Cu 3d": 0.11, "Zn 3d": 0.007}}, "structure": {"cell": {"a": 6.014}, "sites": [["Pd", "4a", 0, 0, 0], ["Pt", "4b", 0.5, 0.5, 0.5], ["Cu", "4c", 0.25, 0.25, 0.25], ["Zn", "4d", 0.75, 0.75, 0.75]], "relaxed_in": "r²SCAN", "starting_structure": "a calculated one from the Alexandria database"}, "ground_state": {"method": "r²SCAN", "program": "our DFT code", "energy_above_hull_meV_per_atom": 0, "magnetic_order": "none"}, "notes_on_the_results": {"notes": ["Within 1.5 eV of the Fermi level the density of states, per eV and atom and averaged over about 0.1 eV, is highest (2.06) at −1.15 eV. It stays above half of that from −1.33 to −0.78 eV. Within 1.5 eV of the Fermi level it is lowest (0.17) at the Fermi level.", "The rest of the states lies in shells that aren't named, such as most elements' outer s, or in no orbital, as between the atoms. At the Fermi level it is so large that the named shells are a poor description. Most metals' empty p shells aren't projected on, so their neighbours' counts and shares take in part of that weight."]}, "run_times": {"this_property": ["Our DFT code, r²SCAN single point with density of states (4 atoms, 10×10×10 k-mesh, 19×19×19 k-mesh for the density of states): 19 s on 4 vCPUs (AMD EPYC)."]}}